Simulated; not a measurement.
{"formula": "ScMnC2", "space_group": "P6_3/mmc", "property": "relaxed structure and formation energy", "method": {"name": "r²SCAN", "program": "dft", "known_error": "On magnetic metals in our tests, it missed measured formation enthalpies by 0.08 eV per atom and volumes by 2% on average. Its competing phases and elements may have used one too. Put on one zero, their energies agreed within 0.13 meV per atom in nine of ten, but about one magnetic run in fifty ended in another state."}, "notes": ["A learned potential took the relaxation's first steps, and DFT finished it. No distortion of lower symmetry was looked for, except any that an order of spins or orbitals brings, so the crystal may be unstable against one.", "The hull is built from a list of measured and predicted phases of these elements, in the same method. Most of those were relaxed by a learned potential and then loosely by DFT, which in a few left the potential's cell as it was.", "In our tests the cohesive energies of 22 transition metals missed by 0.4 eV per atom on average, and a compound carries its elements' errors in proportion.", "The states at the Fermi level are averaged over about 0.1 eV.", "The formation energy is relative to hcp Sc (ferromagnetic in r²SCAN, unlike the real metal; the moments lower that metal by about 40 meV per Sc atom), antiferromagnetic δ-Mn (lower in r²SCAN than its usual form) and graphite.", "A non-collinear magnetic order, of which none was calculated, may be lower.", "r²SCAN can give a metal moments that are too large, or that the real one lacks, and can choose the wrong order."], "caution": "Some of these results are doubtful; see the notes after them.", "structure": {"cell": {"a": 3.336, "c": 8.828}, "sites": [["Sc", "2a", 0, 0, 0], ["Mn", "2c", "1/3", "2/3", 0.25], ["C", "4f", "1/3", "2/3", 0.6658]], "relaxed_in": "r²SCAN", "before_relaxation": {"source": "a calculated one from the Open Quantum Materials Database", "space_group": "P6_3/mmc", "cell": {"a": 3.284, "c": 8.871}, "sites": [["Sc", "2a", 0, 0, 0], ["Mn", "2c", "1/3", "2/3", 0.25], ["C", "4f", "1/3", "2/3", 0.6662]]}}, "values": {"formation_energy_eV_per_atom": -0.383, "energy_above_hull_meV_per_atom": 6, "cohesive_energy_eV_per_atom": 6.0, "band_gap_eV": 0.0, "states_at_fermi_level_per_eV_per_atom": 0.28, "unenhanced_sommerfeld_coefficient_mJ_per_K2_per_mol_of_atoms": 0.65, "density_g_per_cm3": 4.84, "volume_Å3_per_atom": 10.64, "magnetic_order": "antiferromagnetic", "kind_of_order_is_decided_in_this_method": true, "net_moment_μB_per_formula_unit": 0.0, "dimensions_of_bonding": 3, "is_polar": false, "nearest_neighbours_Å": {"C–C": 1.49, "Mn–C": 2.06, "Sc–C": 2.42}, "neighbours": {"Sc": "6 C at 2.42 Å, 6 Mn at 2.93 Å and 6 Sc at 3.34 Å [ScC₆ octahedron]", "Mn": "6 C at 2.06 Å and 6 Sc at 2.93 Å", "C": "1 C at 1.49 Å, 3 Mn at 2.06 Å and 3 Sc at 2.42 Å"}, "shortest_distances_of_other_pairs_Å": {"Mn–Mn": 3.34}, "lowest_mixture_of_other_formulas": [{"formula": "Sc3MnC4", "space_group": "Immm", "share_of_atoms": 0.667, "formation_energy_eV_per_atom": -0.554, "structure_is_by_analogy": true}, {"formula": "Mn2C", "space_group": "Pnnm", "share_of_atoms": 0.25, "formation_energy_eV_per_atom": -0.077, "structure_is_by_analogy": true}, {"formula": "C", "share_of_atoms": 0.083}], "energy_above_that_mixture_meV_per_atom": 6}, "notes_on_the_results": {"notes": ["Through its 6 C, Sc shares edges with 6 Sc and 6 Mn, and corners with 6 Mn. Through its 6 C, Mn shares edges with 6 Sc and 6 Mn, and corners with 6 Sc.", "Learned potentials relaxed some other structures of this formula and put them higher, and DFT didn't calculate them. The nearest is in space group P4/nmm, and is estimated to lie about 60 meV per atom higher.", "The relaxed crystal is itself among the listed phases, one built by analogy with a form of ScCrC₂.", "In its magnetic order, a distortion strains the crystal by up to 0.8% and shifts atoms by up to 0.02 Å, which is averaged out in the structure that is given.", "Its electrons could fill whole bands, but these overlap the next by at least 1.06 eV."]}, "run_times": {"relaxation_and_ground_state": ["The learned potential PET-OMat, first guess at the structure, which DFT may not use (8 atoms): 10 s on 4 vCPUs (Intel Xeon).", "r²SCAN single point, 11 runs (8 atoms): from 6 s (720 k-points, light settings) to 21 s (1,536 k-points, spin-polarised) on 4 vCPUs (AMD EPYC), summing to 2.3 min.", "r²SCAN single point, 13 runs (spin-polarised): from 9 s (16 atoms, 360 k-points, light settings) to 36 s (32 atoms, 180 k-points, light settings) on 16 vCPUs (AMD EPYC), summing to 3.6 min.", "r²SCAN relaxation, 6 runs (spin-polarised): from 9 s (8 atoms, 1,536 k-points, 4 steps) to 20 s (16 atoms, 240 k-points, 5 steps) on 16 vCPUs (AMD EPYC), summing to 88 s.", "r²SCAN single point with band energies (16 atoms, 768 k-points, bands at 254 k-points, spin-polarised): 30 s on 16 vCPUs (AMD EPYC).", "Together these used 1.7 vCPU-hours."]}}